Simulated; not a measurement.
{"formula": "C14H13IN2PdS", "space_group": "P-1", "property": "Bader charges", "method": {"name": "r²SCAN+rVV10, with Bader's analysis of the density", "program": "our DFT code", "known_error": "In our tests on over 100 crystals, our DFT code's and VASP's mean charges of an element differed by 0.01 e in the median, and by about 0.3 e at most, in perchlorates, where our DFT code's match a calculation with all the electrons."}, "notes": ["Sites are numbered by element in the order of the structure's list, and are given only where an element's atoms differ by 0.05 e or more.", "A Bader charge is not an oxidation state: in a salt it's usually smaller, and in an alloy it also counts how the atoms share the space.", "Our own script averages the atoms' charges, and gives any maximum of the density on a bond between two like atoms of a non-metal or metalloid to those atoms.", "The values leave out spin–orbit coupling."], "caution": "The crystal's structure or ground state is in some doubt; see the notes after the results.", "values": {"mean_charges_e": {"N": -0.58, "H": 0.06, "Pd": 0.45, "C": 0.02, "S": 0.1, "I": -0.43}, "charges_of_unlike_sites_e": {"H1": 0.04, "H2": 0.02, "H3": 0.04, "H4": 0.07, "H5": 0.06, "H6": 0.04, "H7": 0.08, "H8": 0.03, "H9": 0.1, "H10": 0.07, "H11": 0.06, "H12": 0.07, "H13": 0.08, "C1": -0.03, "C2": -0.02, "C3": -0.02, "C4": -0.03, "C5": -0.03, "C6": 0.43, "C7": -0.12, "C8": -0.14, "C9": 0.0, "C10": 0.39, "C11": 0.0, "C12": -0.15, "C13": -0.02, "C14": 0.0}, "mean_basin_volumes_Å3": {"N": 12.1, "H": 7.0, "Pd": 21.8, "C": 10.3, "S": 21.1, "I": 48.7}}, "structure": {"cell": {"a": 7.244, "b": 9.225, "c": 11.502, "alpha": 108.26, "beta": 93.81, "gamma": 98.51}, "sites": [["N", "2i", 0.2196, 0.0776, 0.0263], ["N", "2i", 0.2621, 0.9427, 0.9904], ["H", "2i", 0.0042, 0.202, 0.5504], ["H", "2i", 0.1103, 0.3931, 0.567], ["H", "2i", 0.1025, 0.435, 0.3722], ["H", "2i", 0.0702, 0.4924, 0.8804], ["H", "2i", 0.1413, 0.3467, 0.1497], ["H", "2i", 0.212, 0.0012, 0.3982], ["H", "2i", 0.2202, 0.4082, 0.9611], ["H", "2i", 0.2495, 0.2574, 0.5867], ["H", "2i", 0.2426, 0.0685, 0.8093], ["H", "2i", 0.2447, 0.3902, 0.8048], ["H", "2i", 0.3016, 0.9415, 0.5935], ["H", "2i", 0.3831, 0.6795, 0.5317], ["H", "2i", 0.4233, 0.5481, 0.6876], ["Pd", "2i", 0.29, 0.8289, 0.1101], ["C", "2i", 0.1277, 0.2721, 0.5326], ["C", "2i", 0.1323, 0.3198, 0.3286], ["C", "2i", 0.1513, 0.2221, 0.3985], ["C", "2i", 0.1521, 0.2708, 0.2042], ["C", "2i", 0.1936, 0.074, 0.3418], ["C", "2i", 0.1934, 0.123, 0.1487], ["C", "2i", 0.2157, 0.0213, 0.2182], ["C", "2i", 0.21, 0.4651, 0.8915], ["C", "2i", 0.281, 0.9546, 0.7809], ["C", "2i", 0.296, 0.878, 0.8677], ["C", "2i", 0.3112, 0.882, 0.6607], ["C", "2i", 0.347, 0.7307, 0.8333], ["C", "2i", 0.358, 0.7344, 0.626], ["C", "2i", 0.3785, 0.6597, 0.7125], ["S", "2i", 0.3875, 0.6399, 0.9463], ["I", "2i", 0.3388, 0.6992, 0.2775]], "relaxed_in": "r²SCAN+rVV10", "starting_structure": "a measured one from the Crystallography Open Database"}, "ground_state": {"method": "r²SCAN+rVV10", "program": "our DFT code", "energy_above_hull_meV_per_atom": 250, "magnetic_order": "none"}, "notes_on_the_results": {"notes": ["The remaining notes are on the crystal's structure and ground state.", "Its volume ends 5% smaller than in the measured structure from which it began. The calculation leaves out thermal and zero-point expansion.", "In our tests on crystals of molecules, so narrow a gap in r²SCAN+rVV10 was typically 25 to 40% narrower than HSE06's."]}, "run_times": {"this_property": ["Our DFT code, r²SCAN+rVV10 single point with Bader charges (64 atoms, 60 k-points): 45 s on 16 vCPUs (AMD EPYC)."]}}